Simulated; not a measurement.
{"formula": "Ca8Fe3N8", "space_group": "C2/m", "property": "Bader charges", "method": {"name": "r²SCAN, with Bader's analysis of the density", "program": "our DFT code", "known_error": "In our tests on over 100 crystals, our DFT code's and VASP's mean charges of an element differed by 0.01 e in the median, and by about 0.3 e at most, in perchlorates, where our DFT code's match a calculation with all the electrons."}, "notes": ["Sites are numbered by element in the order of the structure's list, and are given only where an element's atoms differ by 0.05 e or more.", "A Bader charge is not an oxidation state: in a salt it's usually smaller, and in an alloy it also counts how the atoms share the space.", "Our own script averages the atoms' charges, and gives any maximum of the density on a bond between two like atoms of a non-metal or metalloid to those atoms.", "Electrons between the atoms, as in an electride, count as an atom's unless the density has a maximum there.", "The remaining notes are on the crystal's structure and ground state.", "r²SCAN can give a metal moments that are too large, or that the real one lacks, and can choose the wrong order."], "caution": "The crystal's structure or ground state is in some doubt; see the notes after the results.", "values": {"mean_charges_e": {"Ca": 1.45, "Fe": 0.57, "N": -1.66}, "charges_of_unlike_sites_e": {"Fe1": 0.11, "Fe2": 0.81, "N1": -1.83, "N2": -1.6, "N3": -1.59, "N4": -1.63}, "mean_basin_volumes_Å3": {"Ca": 13.2, "Fe": 18.3, "N": 17.5}}, "structure": {"cell": {"a": 17.786, "b": 4.969, "c": 7.073, "beta": 106.24}, "sites": [["Ca", "4i", 0.0919, 0, 0.4679], ["Ca", "4i", 0.1669, 0, 0.97], ["Ca", "4i", 0.3015, 0, 0.6914], ["Ca", "4i", 0.4694, 0, 0.2432], ["Fe", "2a", 0, 0, 0], ["Fe", "4i", 0.312, 0, 0.2928], ["N", "4i", 0.0302, 0, 0.7719], ["N", "4i", 0.2198, 0, 0.331], ["N", "4i", 0.3231, 0, 0.0581], ["N", "4i", 0.3955, 0, 0.4948]], "relaxed_in": "r²SCAN", "starting_structure": "a calculated one from the Materials Project"}, "ground_state": {"method": "r²SCAN", "program": "our DFT code", "energy_above_hull_meV_per_atom": 7, "magnetic_order": "ferrimagnetic"}, "notes_on_the_results": {"notes": ["The remaining notes are on the crystal's structure and ground state.", "The ground state's bands, in r²SCAN, touch or overlap only slightly, and that functional can close a real gap."]}, "run_times": {"this_property": ["Our DFT code, r²SCAN single point with Bader charges (19 atoms, 336 k-points, spin-polarised): 69 s on 16 vCPUs (AMD EPYC)."]}}